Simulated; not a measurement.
{"formula": "Fe2Ni7", "space_group": "P-31m", "property": "magnetocrystalline anisotropy and orbital moments", "method": {"name": "r²SCAN with spin–orbit coupling, in the projected form, by second variation, summed by tetrahedra", "program": "dft", "known_error": "On 20 ferromagnetic metals in our tests, given their measured structures and orders, it had the measured easy direction for 16 and the anisotropy constant within a factor of two for 10, but another order can reverse its sign. r²SCAN has no unique form for spins that can tilt. On 60 random magnets with small cells, in the DFT code but with smearing, older PAW data and coarser k-meshes, the spin–orbit part in its multicollinear form, which we trust less, differed from the projected form's by a median of 21%, and had the other sign for 6. In the projected form, second variation came within 10% of self-consistent runs for 56 of the 58 of those that had both."}, "notes": ["The anisotropy field is 2K/M, the magnetic hardness is √(K/μ₀M²), and the bound on the energy product is for a coercivity as large as that field.", "The anisotropy is for 0 K, and includes the dipolar energy. We haven't tested the orbital moments against measurements.", "An element's sites are numbered as they come in the structure.", "The remaining notes are on the crystal's structure and ground state.", "r²SCAN puts the magnetic metals Cr, Fe and Co too low in energy beside many of their compounds, so one that has been made can seem unstable, most of all where that element is among its competing phases.", "r²SCAN can give a metal moments that are too large, or that the real one lacks, and can choose the wrong order."], "values": {"anisotropy_constant_MJ_per_m3": 0.6, "anisotropy_energy_meV_per_magnetic_atom": 0.041, "easy_axis": "c", "direction_is_clear_of_the_k_point_error": true, "anisotropy_field_T": 1.2, "magnetic_hardness_parameter": 0.68, "bound_on_the_energy_product_kJ_per_m3": 327, "spin_magnetisation_T": 1.28, "orbital_moments_μB": {"spins along c": {"Fe": 0.058, "Ni1": 0.056, "Ni2": 0.05}, "spins along [1 −1 0]": {"Fe": 0.049, "Ni1": 0.044, "Ni2": 0.047}}}, "structure": {"cell": {"a": 4.307, "c": 6.06}, "sites": [["Fe", "2c", "1/3", "2/3", 0], ["Ni", "1a", 0, 0, 0], ["Ni", "6k", 0.3368, 0, 0.332]], "relaxed_in": "r²SCAN", "starting_structure": "a calculated one from the Alexandria database"}, "ground_state": {"method": "r²SCAN", "program": "dft", "energy_above_hull_meV_per_atom": 79, "magnetic_order": "ferromagnetic"}, "notes_on_the_results": {"notes": ["Spin–orbit coupling is added to the collinear state by second variation. In r²SCAN the spin moments within atomic spheres are Fe 2.99, Ni1 0.77, Ni2 0.77 μB. The magnetic atoms are taken to be those of Fe, Ni1 and Ni2.", "The easy axis is c. Spins at right angles to it, along [1 −1 0], cost 0.041 meV per magnetic atom more, so K = 0.60 MJ/m³, to within about 0.05 from the k-points and how they are summed.", "In meV per magnetic atom, the energy along [1 −1 0] less that along c is made of +0.051 from spin–orbit coupling in second variation with smearing, +0.000 from removing the smearing and −0.011 from the dipolar fields between the atoms (without a sample's shape). Half the change in each element's spin–orbit energy is Fe +0.014, Ni +0.037. That splits what two elements cause together equally between them, and would add up to the first part if second order were exact.", "Orbital moments are means over a site's atoms, projected on orthogonalised (Löwdin) atomic orbitals, in second variation, and positive where parallel to the atom's spin.", "The dipolar part is summed over the spin density of the run without spin–orbit coupling. It leaves out each atom's field on itself, taking an atom to be all the points that lie nearest to it.", "In its projected form, r²SCAN sees the spin density only along the direction that is being tested, so a tilt of the spins away from that direction has no exchange field.", "The finest k-mesh has 3,072 points. The directions' energies are summed on it by tetrahedra, which have no smearing but converge more slowly with the k-mesh. The density, the spin and orbital moments and the elements' shares have a Gaussian smearing of 0.1 eV. The PAW data and the cutoff, of 561 eV, are the defaults of the DFT code."]}, "run_times": {"this_property": ["r²SCAN single point (9 atoms, 384 k-points, spin-polarised): 34 s on 4 vCPUs (Intel Xeon).", "NumPy and SciPy, dipolar sum over the spin density: 8 s on 4 vCPUs (Intel Xeon).", "r²SCAN single point with force-theorem magnetic anisotropy, continued from the converged state (9 atoms, 384 k-points, 3,072-point k-mesh for the non-self-consistent bands, spin-polarised): 6.4 min on 4 vCPUs (Intel Xeon).", "Together these used 28 vCPU-minutes."]}}